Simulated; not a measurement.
{"formula": "BiZnCl5", "space_group": "C2/c", "property": "relaxed structure and formation energy", "method": {"name": "r²SCAN+rVV10", "program": "dft"}, "notes": ["The values with spin–orbit coupling rest on a further run, with no atom moved. All the others leave it out. In our tests on four compounds of Pb, formation energies lay 0.12 eV per atom below measured enthalpies on average without the coupling, and 0.03 below with it.", "The hull is built from a list of measured and predicted phases of these elements, in the same method. Most of those were relaxed by a learned potential and then loosely by DFT, which in a few left the potential's cell as it was.", "Without spin–orbit coupling, which lowers free atoms of Tl, Pb, Bi and Po, the cohesive energy is too high.", "A label such as Cl1 counts that element's sites, in the structure's order.", "The formation energy is relative to rhombohedral Bi, hcp Zn and Cl₂ molecules.", "Our list of phases has no other structure of this formula, so none was compared.", "Without spin–orbit coupling, the gap in r²SCAN+rVV10 of a compound of Pb, Bi or Po can be far wider than the real one, as it is in PbTe and Bi₂Te₃.", "With spin–orbit coupling a gap in r²SCAN+rVV10 is usually too narrow, so it needn't be nearer the real one than the gap without."], "values": {"formation_energy_eV_per_atom": -1.254, "energy_above_hull_meV_per_atom": 59, "cohesive_energy_eV_per_atom": 2.8, "band_gap_eV": 2.93, "gap_is_direct": true, "least_direct_gap_eV": 2.93, "density_g_per_cm3": 3.66, "volume_Å3_per_atom": 29.27, "magnetic_order": "none", "formation_energy_with_spin_orbit_eV_per_atom": -1.19, "band_gap_with_spin_orbit_eV": 2.16, "least_direct_gap_with_spin_orbit_eV": 2.16, "dimensions_of_bonding": 3, "is_polar": false, "nearest_neighbours_Å": {"Zn–Cl": 2.26, "Bi–Cl": 2.7}, "neighbours": {"Bi": "6 Cl (2 at 2.70, 2 at 2.71 and 2 at 2.73 Å) [BiCl₆ octahedron, angles 85 to 95°]", "Zn": "4 Cl (2 at 2.26 and 2 at 2.28 Å) [ZnCl₄ tetrahedron, angles 99 to 124°]", "Cl1": "2 Bi at 2.70 Å (145° apart)", "Cl2": "1 Zn at 2.28 Å and 1 Bi at 2.71 Å (Zn–Cl–Bi 126°)", "Cl3": "1 Zn at 2.26 Å and 1 Bi at 2.73 Å (Zn–Cl–Bi 129°)"}, "lowest_mixture_of_other_formulas": [{"formula": "BiCl3", "space_group": "Cmc2_1", "share_of_atoms": 0.571, "formation_energy_eV_per_atom": -1.23, "structure_is_from": "our own calculations"}, {"formula": "ZnCl2", "space_group": "P4_2/nmc", "share_of_atoms": 0.429, "formation_energy_eV_per_atom": -1.424, "structure_is_from": "the Materials Project"}], "energy_above_that_mixture_meV_per_atom": 59}, "structure": {"cell": {"a": 10.134, "b": 9.127, "c": 10.129, "beta": 118.98}, "sites": [["Bi", "4c", 0.25, 0.25, 0], ["Zn", "4e", 0, 0.1538, 0.25], ["Cl", "4e", 0, 0.6605, 0.25], ["Cl", "8f", 0.1178, 0.3154, 0.1695], ["Cl", "8f", 0.1654, 0.0371, 0.4628]], "relaxed_in": "r²SCAN+rVV10", "before_relaxation": {"source": "a calculated one from the Alexandria database", "space_group": "C2/c", "cell": {"a": 10.329, "b": 9.886, "c": 10.173, "beta": 119.45}, "sites": [["Bi", "4c", 0.25, 0.25, 0], ["Zn", "4e", 0, 0.1333, 0.25], ["Cl", "4e", 0, 0.6599, 0.25], ["Cl", "8f", 0.1161, 0.2886, 0.1715], ["Cl", "8f", 0.1713, 0.0188, 0.4582]]}}, "notes_on_the_results": {"notes": ["DFT reaches this structure both by itself and after a learned potential has taken the relaxation's first steps. No distortion of lower symmetry was looked for, except any that an order of spins or orbitals brings, so the crystal may be unstable against one.", "Through its 6 Cl, Bi shares corners with 2 Bi (Bi–Cl–Bi 145°) and 4 Zn. Through its 4 Cl, Zn shares corners with 4 Bi.", "No moments survive from a start with parallel spins.", "The band gap is direct, at Γ."], "on_the_method": {"known_error": "On compounds with a large volume per atom in our tests, it missed measured formation enthalpies by 0.06 eV per atom and volumes by 1.7% on average. Its competing phases and elements may have used any of our builds. Put on one zero, their energies agreed within 0.13 meV per atom in nine of ten, but about one magnetic run in fifty ended in another state."}}, "run_times": {"relaxation_and_ground_state": ["The learned potential PET-MAD, first guess at the structure, which DFT may not use (14 atoms): 19 s on 4 vCPUs (AMD EPYC).", "r²SCAN+rVV10 single point, 3 runs (14 atoms): from 11 s to 16 s (both of those: 30 k-points, spin-polarised) on 16 vCPUs (Intel Xeon), summing to 39 s.", "r²SCAN+rVV10 single point (14 atoms, 18 k-points): 21 s on 4 vCPUs (Intel Xeon).", "r²SCAN+rVV10 relaxation, 3 runs (14 atoms): from 9 s (18 k-points, 6 steps) to 12 s (18 k-points, 2 steps) on 16 vCPUs (Intel Xeon), summing to 33 s.", "r²SCAN+rVV10 single point with band energies (14 atoms, 30 k-points, bands at 42 k-points): 10 s on 16 vCPUs (Intel Xeon).", "r²SCAN+rVV10 single point with band energies (14 atoms, 30 k-points, bands at 6 k-points): 26 s on 4 vCPUs (Intel Xeon).", "r²SCAN+rVV10+SOC single point with band energies, 2 runs (14 atoms, 18 k-points): 13 s (with a search for the band edges over many further k-points) and 21 s (bands at 10 k-points) on 16 vCPUs (Intel Xeon).", "Together these used 35 vCPU-minutes."]}}